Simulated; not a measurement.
{"formula": "Hf2Be17", "space_group": "P6_3/mmc", "property": "electric field gradients and quadrupole couplings", "method": {"name": "r²SCAN", "program": "dft", "known_error": "In our tests on 74 crystals, 83 quadrupole couplings of various elements lay typically 10% from the measured ones, and within 25% four times in five, though small ones can be far off."}, "notes": ["The gradients are for atoms at rest. Vzz is the tensor's principal value of largest size. A coupling is the size of eQVzz/h, for the isotope's tabulated quadrupole moment Q (Stone, IAEA, INDC(NDS)-0833, 2021). A site's number counts its element's sites in the structure's order.", "Spin–orbit coupling is left out, which can move the gradients at and beside Hf. In our tests it moved some heavy elements' by next to nothing, and Bi's in Bi₂Se₃ by over half."], "caution": "Some of these results are doubtful; see the notes after them.", "values": {"sites": {"Hf1": {"Vzz_1e21_V_per_m2": 1.85, "asymmetry": 0.0, "isotope": "177Hf", "quadrupole_coupling_size_MHz": 151, "highest_NQR_line_MHz": 32.3}, "Hf2": {"Vzz_1e21_V_per_m2": -7.18, "asymmetry": 0.0, "isotope": "177Hf", "quadrupole_coupling_size_MHz": 585, "highest_NQR_line_MHz": 125}, "Be1": {"Vzz_1e21_V_per_m2": -0.23, "asymmetry": 0.0, "Vzz_axis": "along c (towards a neighbouring Be)", "isotope": "9Be", "quadrupole_coupling_size_MHz": 0.294, "highest_NQR_line_MHz": 0.147}, "Be2": {"Vzz_1e21_V_per_m2": -0.13, "asymmetry": 0.54, "Vzz_axis": "at 46° to its shortest bond (to Be)", "isotope": "9Be", "quadrupole_coupling_size_MHz": 0.162, "highest_NQR_line_MHz": 0.085}, "Be3": {"Vzz_1e21_V_per_m2": -0.28, "asymmetry": 0.75, "Vzz_axis": "at right angles to c", "isotope": "9Be", "quadrupole_coupling_size_MHz": 0.364, "highest_NQR_line_MHz": 0.198}, "Be4": {"Vzz_1e21_V_per_m2": 0.1, "asymmetry": 0.32, "Vzz_axis": "at 83° to its shortest bond (to Be)", "isotope": "9Be", "quadrupole_coupling_size_MHz": 0.125, "highest_NQR_line_MHz": 0.064}}}, "structure": {"cell": {"a": 7.461, "c": 7.278}, "sites": [["Hf", "2b", 0, 0, 0.25], ["Hf", "2c", "1/3", "2/3", 0.25], ["Be", "4f", "1/3", "2/3", 0.6057], ["Be", "6g", 0.5, 0, 0], ["Be", "12j", 0.3775, 0.0459, 0.25], ["Be", "12k", 0.165, 0.33, 0.0127]], "relaxed_in": "r²SCAN", "starting_structure": "a calculated one from the Materials Project"}, "ground_state": {"method": "r²SCAN", "program": "dft", "energy_above_hull_meV_per_atom": 0, "magnetic_order": "none"}, "notes_on_the_results": {"notes": ["At Be4, a coarser mesh of k-points changes the gradient by 8%.", "At Hf1 and Hf2, a coarser mesh of k-points may change the gradient by up to a quarter, or by 0.04 × 10²¹ V/m² where it is small."]}, "run_times": {"this_property": ["r²SCAN single point with electric field gradients, 2 runs (38 atoms): 8 s (7×7×7 k-mesh) and 9 s (6×6×6 k-mesh) on 16 vCPUs (AMD EPYC)."]}}